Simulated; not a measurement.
{"formula": "Li4AlOsO6", "space_group": "C2", "property": "band gap", "method": {"name": "HSE06, without phonons or spin–orbit coupling", "program": "dft", "known_error": "In our one test on a magnet of a 4d or 5d metal HSE06's gap was about 2 eV wider than the measured one, and in 44 magnetic insulators of 3d metals it missed by 0.7 eV on average."}, "notes": ["Whether the gap is direct is judged in the zone of the magnetic cell, which is twice as large as the crystal's primitive cell and folds its bands.", "Excitations within a partly filled d shell can absorb light far below this gap.", "Spin–orbit coupling, which is left out, may change this gap.", "The remaining notes are on the crystal's structure and ground state.", "A non-collinear magnetic order, of which none was calculated, may be lower.", "The magnetic orders were compared without spin–orbit coupling, which is strong on Os, and can change which is lowest.", "r²SCAN can choose the wrong magnetic order, or give one to a crystal that really has none."], "values": {"band_gap_eV": 2.81, "gap_type": "indirect", "least_direct_gap_eV": 2.9, "band_gap_with_spin_orbit_eV": null}, "structure": {"cell": {"a": 5.018, "b": 8.679, "c": 5.044, "beta": 109.59}, "sites": [["Li", "2a", 0, 0, 0], ["Li", "2a", 0, 0.3189, 0], ["Li", "2a", 0, 0.6651, 0], ["Li", "2b", 0, 0.1599, 0.5], ["Al", "2b", 0, 0.8273, 0.5], ["Os", "2b", 0, 0.493, 0.5], ["O", "4c", 0.221, 0.6644, 0.7283], ["O", "4c", 0.2406, 0.8356, 0.2751], ["O", "4c", 0.2476, 0.9806, 0.7255]], "relaxed_in": "r²SCAN", "starting_structure": "a calculated one from the Open Quantum Materials Database"}, "ground_state": {"method": "r²SCAN", "program": "dft", "energy_above_hull_meV_per_atom": 1, "band_gap_eV": 1.53, "band_gap_with_spin_orbit_eV": 1.3, "magnetic_order": "antiferromagnetic"}, "notes_on_the_results": {"notes": ["HSE06 with spin–orbit coupling isn't set up here for magnets. The change that the coupling makes in r²SCAN would leave a gap of 2.58 eV, but what it does to this partly filled shell there needn't hold in HSE06."]}, "run_times": {"this_property": ["HSE06 single point with band energies (24 atoms, 32 k-points, bands at 4 k-points, spin-polarised): 84 s on 16 vCPUs (Intel Xeon)."]}}